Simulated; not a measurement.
{"material": "amorphous Hf₄₈La₃₈Al₁₄ oxide", "family": "amorphous high-κ oxides", "design": {"base": "Hf", "second": "Al", "second_percent": 14, "third": "La", "third_percent": 38, "fourth": null, "fourth_percent": 0, "nitrogen": 0}, "nominal_atomic_percent": {"Al": 5.11, "Hf": 17.52, "La": 13.87, "O": 63.5}, "method": "One cell of this glass, which learned potentials quenched from the melt and DFT then relaxed. One cell's values scatter about the glass's. Springs kept the hot anions from pairing. So fast a quench leaves more disorder than a real glass has, and the composition may really crystallise or unmix. VASP then calculated the cells in r²SCAN+rVV10 at one k-point, without spin. A cell counts as relaxed if no force is over 0.15 eV/Å. A learned potential proposes how the ions follow a strain or a field, and directions in which it slides are pinned. That can leave one cell's modulus a fifth too high. The moduli are Voigt's averages, an upper bound. Neighbours are counted within 1.32 times the cation's usual distance to its three nearest anions, and their means are over the cations. The mean bond length averages each kind of bond's median. The formation energy is from the elements' crystals and molecules, whose runs had their own cutoff and k-meshes, with no correction. The electrons' responses are plain r²SCAN's. The spectrum is of independent electrons on a finer mesh, with the empty bands raised by HSE06's shift. Tauc's line is fitted where α is 30,000 to 200,000 per cm, and no gap is given where it ends well below the cells' lowest transitions. The index is at 633 nm, from ε∞ in a finite field, with that spectrum's dispersion.", "check_against_measurements": {"summary": "Against measurements on dense films and bulk glasses of oxides and oxynitrides, this method's mean error, and its root-mean-square error in a change, were: density 1% low and 5% (45 cases); Young's modulus 18% low and 21% (29 cases); index 1% high and 3% (34 cases); dielectric constant κ 3% low and 37% (76 cases); Tauc gap 13% low and 23% (31 cases, and 1 with no value). Over amorphous materials of all sorts, they were 1% high and 2% for 50 bond lengths, and 1% high and 13% for 53 coordination numbers. No formation energy or thermal conductivity was compared.", "properties": {"density": {"bar": "met", "least_change_taken_as_resolved": "12%"}, "Young's modulus": {"bar": "missed, with an error in a change of 21% (23% among films), against a bar of 11% and 64% for predicting no change", "least_change_taken_as_resolved": "26%"}, "refractive index": {"bar": "missed, with an error in a change of 4.1% among films, against a bar of 3.5% and 19% for predicting no change", "least_change_taken_as_resolved": "7%"}, "dielectric constant κ": {"bar": "missed, with an error in a change of 37% (45% among films), against a bar of 15% and 90% for predicting no change", "least_change_taken_as_resolved": "57%"}, "Tauc gap": {"bar": "missed, with an error in a change of 23%, against a bar of 9% and 39% for predicting no change", "least_change_taken_as_resolved": "26%"}, "mean bond length": {"bar": "missed, with an error in a change of 2.7% among films, against a bar of 2% and 22% for predicting no change", "least_change_taken_as_resolved": "4%"}, "mean coordination number": {"bar": "missed, with an error in a change of 13% (15% among films), against a bar of 10% and 69% for predicting no change", "least_change_taken_as_resolved": "17%"}}}, "known_limit": "In the comparison with measurements, five of nine films with much La or Zr had a calculated κ of 1.6 to 1.8 times the measured one, though two of LaLuO₃ had a third too little. So a rise in κ that comes from adding either may not be real.", "atoms_in_the_cell": {"Al": 5, "Hf": 17, "La": 13, "O": 61}, "density_g_per_cm3": 7.487, "youngs_modulus_gpa": 125.964, "mean_coordination": 6.229, "mean_bond_length_angstrom": 2.238, "formation_energy_ev_per_atom": -3.693, "static_dielectric_constant": 20.269, "refractive_index": 2.032, "tauc_gap_ev": 5.437, "bulk_modulus_gpa": 111.634, "shear_modulus_gpa": 48.007, "electronic_dielectric_constant": 4.014, "hse06_gap_between_levels_at_gamma_ev": 5.085, "failures": [], "structure_from_the_learned_potential": {"cubic_cell_side_angstrom": 11.005, "positions_angstrom": {"Al": [[7.556, 3.306, 0.131], [1.786, 7.863, 10.836], [1.411, 7.658, 6.619], [6.338, 3.394, 5.606], [6.904, 9.932, 3.148]], "Hf": [[10.541, 8.81, 1.322], [4.236, 9.255, 5.173], [10.096, 5.422, 6.951], [4.314, 5.661, 6.823], [9.529, 0.809, 2.068], [9.712, 2.318, 9.291], [3.769, 1.728, 6.791], [4.012, 1.067, 9.962], [9.878, 9.177, 5.037], [0.131, 3.772, 3.365], [5.292, 5.924, 3.202], [1.618, 7.229, 3.312], [8.49, 5.491, 4.059], [3.079, 3.699, 4.308], [1.23, 2.022, 0.288], [7.221, 7.051, 0.777], [7.171, 7.875, 5.823]], "La": [[1.619, 0.293, 3.856], [7.163, 5.319, 8.636], [10.366, 5.371, 0.451], [4.141, 8.96, 1.618], [1.852, 4.117, 8.517], [3.506, 5.091, 0.498], [1.317, 10.582, 8.698], [7.158, 0.244, 7.085], [5.3, 1.803, 2.64], [7.205, 0.097, 10.993], [9.299, 8.499, 9.065], [5.028, 8.586, 8.78], [9.978, 1.99, 5.874]], "O": [[5.87, 6.923, 7.2], [7.262, 6.319, 2.668], [8.803, 7.429, 4.497], [5.606, 7.718, 4.41], [0.371, 8.817, 10.367], [8.173, 5.929, 6.344], [3.124, 1.886, 3.121], [3.414, 6.75, 2.526], [6.912, 7.375, 9.795], [0.581, 7.89, 5.031], [1.255, 2.629, 4.725], [9.489, 6.143, 8.745], [1.516, 6.138, 10.744], [3.207, 7.804, 6.485], [7.617, 2.256, 5.902], [10.911, 7.009, 2.321], [0.46, 8.675, 7.651], [3.767, 5.483, 8.747], [6.733, 8.958, 1.622], [9.313, 10.303, 0.619], [9.511, 4.662, 2.541], [10.239, 9.893, 3.083], [2.255, 1.769, 8.092], [10.045, 4.5, 5.088], [3.355, 0.027, 5.761], [9.313, 0.907, 7.933], [5.202, 10.317, 3.566], [5.788, 4.299, 6.994], [4.137, 5.427, 4.836], [5.309, 6.456, 1.061], [7.818, 9.749, 4.641], [10.981, 0.977, 10.044], [7.838, 3.061, 9.382], [7.062, 10.012, 9.049], [2.75, 9.025, 3.812], [6.094, 2.484, 0.525], [1.039, 3.701, 1.586], [0.184, 3.504, 10.139], [6.718, 4.498, 4.272], [3.105, 3.748, 6.477], [4.878, 2.485, 5.081], [1.009, 5.976, 7.047], [5.793, 9.41, 6.507], [8.681, 8.883, 6.811], [3.037, 2.901, 10.53], [10.885, 10.838, 5.544], [4.937, 0.028, 0.416], [7.502, 0.473, 2.474], [4.374, 4.156, 2.606], [2.351, 0.403, 10.793], [10.318, 3.58, 7.686], [3.444, 8.188, 10.498], [9.201, 7.567, 0.415], [3.685, 10.505, 8.72], [7.79, 5.048, 0.161], [5.174, 1.564, 8.143], [1.65, 8.567, 1.523], [8.917, 2.159, 0.545], [9.864, 2.097, 3.546], [0.537, 0.925, 1.82], [1.622, 5.159, 3.836]]}}, "structure_relaxed_by_dft": {"cubic_cell_side_angstrom": 10.969, "positions_angstrom": {"Al": [[7.422, 3.221, 0.024], [1.746, 7.854, 10.778], [1.424, 7.648, 6.633], [6.323, 3.361, 5.611], [6.872, 9.878, 3.154]], "Hf": [[10.491, 8.738, 1.342], [4.22, 9.225, 5.15], [10.061, 5.427, 6.902], [4.296, 5.649, 6.823], [9.501, 0.797, 2.08], [9.688, 2.29, 9.266], [3.701, 1.635, 6.877], [4.191, 1.228, 10.054], [9.852, 9.125, 5.026], [0.15, 3.741, 3.341], [5.264, 5.886, 3.201], [1.602, 7.159, 3.33], [8.456, 5.434, 4.029], [3.089, 3.645, 4.347], [1.269, 2.039, 0.302], [7.166, 6.997, 0.765], [7.152, 7.849, 5.779]], "La": [[1.612, 0.239, 3.847], [7.142, 5.333, 8.585], [10.296, 5.327, 0.43], [4.118, 8.901, 1.61], [1.828, 4.124, 8.474], [3.446, 5.078, 0.523], [1.412, 10.57, 8.754], [7.128, 0.316, 7.077], [5.31, 1.786, 2.687], [7.198, 10.954, 0.036], [9.29, 8.512, 9.031], [5.006, 8.623, 8.709], [10.05, 1.981, 5.89]], "O": [[5.848, 6.942, 7.171], [7.23, 6.259, 2.65], [8.799, 7.382, 4.449], [5.599, 7.688, 4.364], [0.331, 8.812, 10.363], [8.134, 5.887, 6.272], [3.148, 1.842, 3.105], [3.38, 6.681, 2.536], [6.834, 7.394, 9.771], [0.587, 7.85, 5.047], [1.279, 2.594, 4.702], [9.441, 6.157, 8.7], [1.481, 6.132, 10.7], [3.217, 7.797, 6.491], [7.648, 2.265, 5.89], [10.858, 6.932, 2.337], [0.504, 8.675, 7.677], [3.774, 5.493, 8.753], [6.741, 8.902, 1.638], [9.308, 10.252, 0.627], [9.476, 4.581, 2.504], [10.213, 9.873, 3.07], [1.979, 1.792, 7.868], [10.062, 4.5, 5.053], [3.322, 10.962, 5.724], [9.307, 0.863, 7.922], [5.173, 10.28, 3.542], [5.803, 4.338, 6.95], [4.116, 5.411, 4.833], [5.234, 6.505, 1.074], [7.801, 9.692, 4.628], [0.016, 0.974, 10.063], [7.825, 3.063, 9.275], [7.044, 10.01, 8.991], [2.74, 8.956, 3.791], [5.914, 2.355, 0.295], [1.109, 3.742, 1.57], [0.173, 3.489, 10.124], [6.686, 4.419, 4.237], [3.138, 3.727, 6.491], [4.869, 2.405, 5.133], [1.017, 5.966, 7.041], [5.792, 9.416, 6.454], [8.689, 8.804, 6.777], [3.046, 2.962, 10.437], [10.867, 10.786, 5.516], [4.949, 10.888, 0.451], [7.481, 0.462, 2.501], [4.384, 4.106, 2.605], [2.476, 0.493, 10.787], [10.266, 3.607, 7.68], [3.342, 8.326, 10.353], [9.146, 7.504, 0.422], [3.766, 10.757, 8.567], [7.627, 4.973, 0.153], [5.165, 1.784, 8.203], [1.628, 8.5, 1.525], [8.781, 2.098, 0.512], [9.835, 2.076, 3.558], [0.54, 0.98, 1.833], [1.627, 5.115, 3.861]]}}, "run_times": ["melt and quench on the learned potential PET-MAD-S 1.6 (with VASP's single points, to correct its pressure), 6 runs (96 to 104 atoms): 7,357 to 9,866 s each on 4 vCPUs (AMD EPYC).", "r²SCAN+rVV10 relaxation in VASP, 6 runs (96 to 104 atoms): 677 to 2,571 s each on 16 vCPUs (AMD EPYC).", "r²SCAN response to a field in VASP, 4 runs (96 to 104 atoms): 1,416 to 2,311 s each on 16 vCPUs (Intel Xeon).", "r²SCAN+rVV10 force constants in VASP, 4 runs (96 to 104 atoms): 834 to 2,279 s each on 16 vCPUs (AMD EPYC).", "r²SCAN+rVV10 elastic constants in VASP, 6 runs (96 to 104 atoms): 1,589 to 4,162 s each on 16 vCPUs (AMD EPYC, Intel Xeon).", "HSE06 levels in VASP, 4 runs (96 to 104 atoms): 322 to 426 s each on 16 vCPUs (AMD EPYC, Intel Xeon).", "r²SCAN optical spectrum in VASP, 4 runs (96 to 104 atoms): 1,140 to 1,863 s each on 16 vCPUs (AMD EPYC)."]}